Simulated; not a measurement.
{"formula": "Y3TaO7", "space_group": "C222_1", "property": "point defect", "of": {"defect": "N on O's site", "site": ["O", "4b", 0, 0.433, 0.25]}, "method": {"name": "r²SCAN supercell at one k-point, searched from several starting structures in PBEsol, relaxed in VASP, given its energies by single points in our DFT code, corrected for its size, and set against HSE06's band edges", "program": "VASP 6.6.1 for the supercells' structures, with our DFT code for their energies, our DFT code for the band edges and the permittivity, and pydefect 0.10.1 for the correction", "known_error": "Twenty-four acceptors' levels were 0.26 eV from measured ones on average, and mostly too deep; formation energies were 0.5 eV off for Schottky and Frenkel pairs, nearly all in halides, and a like calculation of neutral oxygen vacancies was 0.8 eV off. All those tests but the oxygen vacancies' had VASP's energies for the supercells, and not our DFT code's. The cells weren't relaxed again in our DFT code, which would usually change the energies only slightly. A capture's relaxation and emission peak are more sensitive to that."}, "notes": ["The remaining notes are on the crystal's structure and ground state.", "In a wide-gap oxide of Ti, V, Nb, Ta, Mo or W, the gap in r²SCAN is typically 0 to 15% below the measured edge of absorption, by our tests."], "caution": "Some of these results are doubtful; see the notes after them.", "structure": {"cell": {"a": 7.505, "b": 10.491, "c": 7.432}, "sites": [["Y", "4a", -0.0324, 0, 0], ["Y", "8c", 0.2328, 0.2675, 0.2579], ["Ta", "4a", 0.4982, 0, 0], ["O", "4b", 0, 0.1396, 0.25], ["O", "4b", 0, 0.433, 0.25], ["O", "4b", 0, 0.8712, 0.25], ["O", "8c", 0.1804, 0.3717, 0.5425], ["O", "8c", 0.2046, 0.3772, 0.9755]], "relaxed_in": "r²SCAN", "starting_structure": "a measured one from the Crystallography Open Database"}, "values": {"host_band_gap_eV": 5.15, "stable_charges": null, "transition_levels": [{"charges": "+3/+2", "above_valence_band_eV": null, "below_conduction_band_eV": null}, {"charges": "+2/+1", "above_valence_band_eV": null, "below_conduction_band_eV": null}, {"charges": "+1/-1", "above_valence_band_eV": null, "below_conduction_band_eV": null}], "formation_energy_with_fermi_level_at_valence_band_top_eV": {"+3": null, "+2": null, "+1": null, "0": 2.41, "-1": 3.4}, "formation_energy_with_fermi_level_in_mid_gap_eV": 0.83, "growth_for_these_energies": {"favours_the_defect": "most", "chemical_potentials_from_elements_at_0_K_eV": {"N": -1.03, "O": -4.06}, "in_equilibrium_with": ["N₂ gas at 1000 K and 1 bar", "solid Y₂O₃ from the Materials Project", "solid TaN from the Materials Project"]}, "unpaired_electrons": {"+3": null, "+2": null, "+1": 0, "-1": 0}, "capture_of_a_carrier": {"charge_before": 0, "captures": "electron", "zero_phonon_line_eV": 4.16, "relaxation_energy_eV": null, "mean_phonon_energy_meV": null, "huang_rhys_factor": null, "classical_barrier_to_nonradiative_capture_eV": null, "emission_peak_if_radiative_eV": null, "emission_width_at_300_K_eV": null}}, "ground_state": {"method": "r²SCAN", "program": "our DFT code", "energy_above_hull_meV_per_atom": 0, "magnetic_order": "none"}, "notes_on_the_results": {"notes": ["Charges from +3 to −1 were calculated, in a supercell of 66 atoms whose images lie 9.8 Å apart. There, at one mean-value k-point, away from Γ, VASP relaxed 17 defect structures with PBEsol, and then, with r²SCAN, the best at each charge that the defect held. A relaxation stops, often at its first step in the second functional, once it is predicted to gain under 4 meV more in the first or 8 meV in the second, and that gain is counted. One that runs out of steps may have up to 50 meV left. The size correction (after Kumagai and Oba) uses a static permittivity of 22 to 24 by axis. Of three sites it is on the one that is lowest at a charge of −1, by 0.64 and 1.29 eV in PBEsol. Its other charges were started only there, and on another site its levels may differ. Of the five sites that O has, only three were calculated.", "Aligned by the mean electrostatic potential, HSE06's valence-band top lies 0.73 eV below r²SCAN's, and its conduction-band bottom 0.34 eV above r²SCAN's, whose gap is 4.08 eV with the supercell's settings. These values leave out spin–orbit coupling, which narrows the ground state's gap by 0.07 eV. Unless it is said below, a deep level stays put while those edges move, so its depth changes by that edge's shift.", "The formation energies and levels are from single points in our DFT code with r²SCAN, at the same k-point, on the structures that VASP relaxed: the perfect cell's and the defect's at charges of +3, +2, +1, 0 and −1. The elements' energies are our DFT code's too, as the chemical potentials are. The structures, the spins, the orbitals that decide which states count and the relaxation that follows a capture are VASP's. So are r²SCAN's own gap and band edges above, and the energy by which the perfect crystal traps a carrier, which therefore compares only roughly with the energies here.", "At a charge of −1, it has 2 Ta at 1.92 Å and 2 Y at 2.41 Å, where O had 2 Ta at 1.99 Å and 2 Y at 2.46 Å. At a charge of +2, with one unpaired electron and 79% of the atoms' spin on one N and one O, it has 1 O at 1.35 Å, 2 Ta at 2.07 to 2.09 Å and 1 Y at 2.65 Å, where O had 2 Ta at 1.99 Å and 2 Y at 2.46 Å (of which 1 Y is now 3.08 Å away), and one O atom has moved 1.3 Å towards the defect's site. At a charge of +3, it has 1 O at 1.26 Å and 2 Ta at 2.10 to 2.17 Å, where O had 2 Ta at 1.99 Å and 2 Y at 2.46 Å (of which 2 Y are now 3.07 to 3.12 Å away), and lies 0.5 Å off the site, and one O atom has moved 1.3 Å towards the defect's site.", "At a charge of +1 it or the atoms near it can rearrange, but the best such structure that was found misses being stable by 0.38 eV where it comes nearest: it has 1 O at 1.52 Å, 2 Ta at 2.08 Å and 2 Y at 2.48 to 2.57 Å, where O had 2 Ta at 1.99 Å and 2 Y at 2.46 Å, and lies 0.4 Å off the site, and one O atom has moved 0.8 Å towards the defect's site.", "At a charge of 0 the defect can capture an electron from the conduction-band bottom, which frees 4.16 eV. The energy that the atoms then give to phonons is too sensitive to the small forces that were left on the initial structure, so it isn't given, and nor is what follows from it. Any error in HSE06's gap passes into these energies. This capture is at the level (0/−1), 0.99 eV above the valence-band top and 4.16 eV below the conduction-band bottom. That isn't among the levels above, since the state at a charge of 0 misses being stable by 0.20 eV where it comes nearest. In that state, with one unpaired electron and 52% of the atoms' spin on one N, it has 2 Ta at 2.01 Å and 2 Y at 2.50 Å, where O had 2 Ta at 1.99 Å and 2 Y at 2.46 Å. The electron is taken from its band's edge, though by this method it first traps itself in this crystal, by 0.84 eV, which would lower the zero-phonon line by as much.", "The closed shell at a charge of +1 came out unstable beside a stable open one, from whose structure it wasn't started. So a lower form or spin of it may have been missed, and its energy and levels aren't settled.", "These numbers aren't settled, and are only for information. With the Fermi level at the valence-band top, the formation energy came out at 1.40 eV at a charge of +1.", "N₂ and O₂ are taken as no richer than at 1000 K and 1 bar, and all else is at 0 K. With the Fermi level near enough to the valence-band top, or less than 1.75 eV below the conduction-band bottom, its energy is below zero, so it would form until it had pushed the Fermi level back.", "By this method, the last hole at a charge of +3 is bound hardly more deeply, if at all, than one that traps itself in the perfect crystal, which gains 0.67 eV with its self-interaction avoided. So it may belong or pass to the host, and that charge may not be stable. Only the nearest neighbours are listed, so longer bonds may be left out. In such a compound of Ta, HSE06's gap may be too wide as well as too narrow, and the levels' depths err with it. The edges' error also passes into the formation energies of charged states, and of those with a shallow or localised carrier.", "Another form of this crystal is 1 meV per atom lower, so this one may be unstable to a distortion that this supercell can't hold.", "With two or more holes, this defect may have a lower structure than the search found, since the atoms around it can then bond or move in more ways than were tried. So the values that this is likeliest to change aren't given, and the others are for the structures that were found."]}, "run_times": {"this_property": ["Our DFT code, r²SCAN single point, 7 runs: from 15 s (22 atoms, 36 k-points) to 1.8 min (66 atoms, 1 k-point, spin-polarised, charged cell) on 4 vCPUs, summing to 5.1 min.", "Our DFT code, HSE06 single point with band energies (22 atoms, 3×3×3 k-mesh, bands at 4 k-points): 82 s on 16 vCPUs (AMD EPYC).", "Our DFT code, r²SCAN single point with band energies (22 atoms, 64 k-points, bands at 4 k-points): 20 s on 4 vCPUs (AMD EPYC).", "Our DFT code, r²SCAN DFPT Γ-point phonons, permittivity and Born charges with their ground state (22 atoms, 36 k-points, further k-points of its own for the field's response): 81 s on 16 vCPUs (AMD EPYC).", "pydefect, finite-size charge corrections, 20 runs: 2 to 3 s each on 4 vCPUs (AMD EPYC), summing to 54 s.", "Its runs, timed or not, include those on the perfect crystal, and any on an element, but not those behind its hull of competing phases."]}}